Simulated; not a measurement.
{"conductor": "Ru2Si (space group Pnma)", "space_group": "Pnma (62)", "shape": "a free-standing wire along [001]", "atoms_in_the_bare_cut's_repeat": "Ru6Si3", "nominal_diameter_nm_at_r²SCAN's_lattice": 0.45, "series": ["The wires of Ru2Si (space group Pnma) along [001]"], "about": "The ballistic conductance counts the channels that are open along the current, with the atoms at rest. It's the most that this perfect periodic structure could pass, with ideal contacts, and isn't a resistivity: a real line conducts far less once it's longer than a mean free path, and roughness can scatter its surface's states most.", "method": "Plane-wave PAW DFT in VASP, in r²SCAN, PBEsol and RPBE, at 450 eV, with the datasets Si and Ru_pv, about 11 Å of vacuum and no dipole correction. The structure is r²SCAN's, and in PBEsol and RPBE it's scaled evenly to that method's own bulk volume, without being relaxed again. The self-consistent run, which gives the work function, has a Gaussian smearing of 0.06 eV, and k-points that span 60 Å or more. In its fixed potential we took the bands and their slopes at 36 k-points in r²SCAN, on a mesh that is 4 times as fine near the Fermi level. Our own script then continued each level linearly across its cell of that mesh, found the chemical potential at 300 K, and averaged the number of open channels over the electrons' energies. The bulk's values are calculated likewise, along the same direction. The nominal diameter and cross-section are those of a cylinder that holds the conductor's atoms at the bulk's mean volume for an atom. The excess energy is at 0 K, over as much of the bulk crystal as its atoms make. 1 fΩ m² is 10⁻¹⁵ Ω m², and one quantum is 77.5 µS.", "structure_found_by": "Of the round cuts of about this diameter through the crystal, we took the one that breaks the fewest bonds for its girth and keeps near the formula, by a count of bonds and not by DFT. It keeps r²SCAN's bulk lattice along its axis, in the shortest repeat. PBEsol relaxed all its atoms, both as cut and from a shaken start with no symmetry. The shaken one ended no lower, to within 5 meV, so r²SCAN then relaxed the other. Longer repeats and other packings weren't searched, so it needn't be the lowest form, and a real wire might reconstruct or break up. r²SCAN's relaxation has 0.1 eV of smearing, and k-points that span 80 Å or more. With those it also tried a start with parallel moments and one with mixed signs. The cell is 0.161 eV lower with moments, so it was relaxed again with them, and the other methods start from those. Each method's final run also started from larger moments, whose state is taken, with no further relaxation, if it's over 3 meV lower. r²SCAN was also searched again with its final run's settings, from parallel and mixed moments, and the lowest settled state is taken if it's over 3 meV lower, in that method alone and with no further relaxation. Another magnetic order may be lower still.", "tests": "Our sums gave free electrons' exact conductance within 1% in one, two and three dimensions, but they can miscount at a node or a small gap, usually upwards, unless the mesh there is very fine. Several metals' bulk conductances are within about 1% of those that a second code, our DFT code, gave by another method, and CoSi's and CuAl2's within 3%. A finer mesh moved most tested bulks' by at most about 1%. In six wires, of Cu, Ru, Mo, NiAl, CoSi and NbAs, a cutoff of 600 eV, 5 Å more vacuum or denser k-points in the self-consistent run moved r²SCAN's conductance by at most 1.3%, its excess energy by 0.2% and its work function by 0.09 eV (2%). Two other settings matter more. ", "lab_check": "The conductance hasn't been checked against measurements. The work functions missed our check, on 24 clean faces of ten elements, in films of 1.5 nm or more, against Derry, Kern and Worth's recommended values (as arXiv:1902.07811 quotes them). On average r²SCAN's were 0.28 eV (5.9%) off, PBEsol's 0.20 eV (4.2%) and RPBE's 0.41 eV (8.7%), mostly too low, where our mark was 5%. Their changes between faces were 38 to 43% off, against a mark of 35%, though about 89% had the right sign.", "doubts": ["Some of these results are doubtful; see the notes after them."], "results": {"r²SCAN": {"ballistic_conductance_along": {"[001]": {"in_quanta_of_2e2_over_h": 0.0827, "per_area_of_the_cross_section_per_fOhm_m2": 0.0405, "the_bulk's_per_fOhm_m2": 0.542, "over_the_bulk's": 0.0747, "quanta_with_the_chemical_potential_shifted_by_eV": {"-0.2": 1.09, "-0.1": 0.515, "+0.1": 0.546, "+0.2": 1.46}, "conductivity_over_the_bulk's_if_all_states_had_one_lifetime": 0.0407}}, "gap_eV": 0.15, "density_of_states_at_the_chemical_potential_per_eV_and_atom_of_the_conductor": 0.105, "the_bulk's_density_of_states": 0.721, "work_function_eV": 4.28, "excess_energy_eV_per_atom": 1.907, "excess_energy_per_nominal_surface_J_m2": 2.63, "moments_in_the_atoms'_spheres_muB": {"least": -0.93, "most": 1.1, "sum": 0.12}}, "PBEsol": {"lengths_scaled_by": 0.9958, "ballistic_conductance_along": {"[001]": {"in_quanta_of_2e2_over_h": 1.19, "per_area_of_the_cross_section_per_fOhm_m2": 0.586, "the_bulk's_per_fOhm_m2": 0.547, "over_the_bulk's": 1.07, "quanta_with_the_chemical_potential_shifted_by_eV": {"-0.2": 1.33, "-0.1": 1.05, "+0.1": 0.987, "+0.2": 0.959}, "percent_in_the_up_spin": 58, "conductivity_over_the_bulk's_if_all_states_had_one_lifetime": 0.986}}, "density_of_states_at_the_chemical_potential_per_eV_and_atom_of_the_conductor": 0.955, "the_bulk's_density_of_states": 0.737, "work_function_eV": 4.46, "excess_energy_eV_per_atom": 2.084, "excess_energy_per_nominal_surface_J_m2": 2.9, "moments_in_the_atoms'_spheres_muB": {"least": -0.26, "most": 0.7, "sum": 0.75}}, "RPBE": {"lengths_scaled_by": 1.0103, "ballistic_conductance_along": {"[001]": {"in_quanta_of_2e2_over_h": 1.06, "per_area_of_the_cross_section_per_fOhm_m2": 0.508, "the_bulk's_per_fOhm_m2": 0.533, "over_the_bulk's": 0.953, "quanta_with_the_chemical_potential_shifted_by_eV": {"-0.2": 1.37, "-0.1": 0.745, "+0.1": 0.651, "+0.2": 1.02}, "percent_in_the_up_spin": 54, "conductivity_over_the_bulk's_if_all_states_had_one_lifetime": 0.961}}, "density_of_states_at_the_chemical_potential_per_eV_and_atom_of_the_conductor": 0.923, "the_bulk's_density_of_states": 0.802, "work_function_eV": 4.24, "excess_energy_eV_per_atom": 1.656, "excess_energy_per_nominal_surface_J_m2": 2.24, "moments_in_the_atoms'_spheres_muB": {"least": -0.38, "most": 0.83, "sum": 0.73}}, "PBEsol+SOC": {"no_result": "It's magnetic in PBEsol, and we added spin–orbit coupling only where there are no moments."}}, "agreement_on_the_conductance_per_area": {"[001]": {"range_across_methods_as_percent_of_their_mean": 144, "it_is": "above the bulk's in some methods, and below it in others"}}, "inside_the_wire": {"about": "In r²SCAN.", "a_bond_joins_atoms_of_the_ideal_cut_within_A": 2.94, "percent_of_the_bulk's_bonds_lost": 56, "mean_change_in_a_bond's_length_percent": -5.4, "widest_distance_across_between_nuclei_A": 2.8, "percent_of_atoms_that_lost_a_bond": 100}, "structure_in_r²SCAN": {"repeat_A": [[7.3983, 0.0, 0.0]], "currents'_directions": {"[001]": [1.0, 0.0, 0.0]}, "atoms_A": [["Si", 2.586, 4.201, 5.163], ["Ru", 0.265, 4.599, 5.678], ["Ru", 5.923, 4.249, 7.644], ["Ru", 4.38, 2.484, 6.428], ["Si", 6.788, 2.525, 6.344], ["Ru", 1.772, 2.514, 6.59], ["Ru", 5.024, 4.394, 5.326], ["Ru", 3.263, 4.465, 7.368], ["Si", 0.925, 4.319, 7.915]], "their_moments_muB": [0.0, -0.93, -0.05, 0.92, 0.0, -0.8, 1.09, -0.13, 0.01]}, "notes_on_the_results": {"doubts": ["An atom moved by 0.8 Å from the ideal cut, so this has partly rebuilt itself, and may no longer have the named faces or the crystal's packing.", "It has moments in r²SCAN, unlike the bulk in these runs. r²SCAN tends to overestimate a metal's moments, so they may be too large or spurious.", "In r²SCAN it has a gap, so only thermal carriers conduct, and their number is very unsure, as these functionals usually underestimate gaps. The work function is then counted from within that gap.", "In r²SCAN a start from larger moments didn't settle or gave no result."]}, "run_times": ["r²SCAN relaxation of a bulk crystal, in VASP, 2 runs (12 atoms): 245 to 677 s each on 16 vCPUs (AMD EPYC).", "r²SCAN bands of a bulk crystal, in VASP (12 atoms): 1,125 s on 32 vCPUs (AMD EPYC).", "PBEsol relaxation of a bulk crystal, in VASP, which ended unfinished (12 atoms): 530 s on 16 vCPUs (Intel Xeon).", "PBEsol relaxation of a bulk crystal, in VASP (12 atoms): 168 s on 16 vCPUs (AMD EPYC).", "PBEsol bands of a bulk crystal, in VASP (12 atoms): 835 s on 32 vCPUs (AMD EPYC).", "RPBE relaxation of a bulk crystal, in VASP, 2 runs (12 atoms): 125 to 547 s each on 16 vCPUs (AMD EPYC, Intel Xeon).", "RPBE bands of a bulk crystal, in VASP (12 atoms): 898 s on 32 vCPUs (Intel Xeon).", "PBEsol bands with spin–orbit coupling of a bulk crystal, in VASP (12 atoms): 3,852 s on 32 vCPUs (AMD EPYC).", "PBEsol relaxation of a wire, in VASP, 2 runs (9 atoms): 156 to 212 s each on 32 vCPUs (AMD EPYC, Intel Xeon).", "r²SCAN relaxation of a wire, in VASP, 2 runs (9 atoms): 208 to 1,160 s each on 32 vCPUs (AMD EPYC, Intel Xeon).", "r²SCAN single point of a wire, in VASP, 4 runs (9 atoms): 129 to 388 s each on 32 vCPUs (AMD EPYC, Intel Xeon).", "r²SCAN relaxation of a wire, in VASP, which ended unfinished, 3 runs (9 atoms): 397 to 1,307 s each on 32 vCPUs (Intel Xeon).", "r²SCAN bands of a wire, in VASP (9 atoms): 849 s on 32 vCPUs (Intel Xeon).", "single point or bands in VASP, with no result: 3,812 s on 32 vCPUs (Intel Xeon).", "r²SCAN single point of a bulk crystal, in VASP (12 atoms): 776 s on 16 vCPUs (AMD EPYC).", "PBEsol bands of a wire, in VASP (9 atoms): 353 s on 32 vCPUs (AMD EPYC).", "PBEsol single point of a wire, in VASP (9 atoms): 65 s on 32 vCPUs (AMD EPYC).", "PBEsol single point of a bulk crystal, in VASP (12 atoms): 526 s on 16 vCPUs (AMD EPYC).", "RPBE bands of a wire, in VASP (9 atoms): 427 s on 32 vCPUs (AMD EPYC).", "RPBE single point of a wire, in VASP (9 atoms): 112 s on 32 vCPUs (AMD EPYC).", "RPBE single point of a bulk crystal, in VASP (12 atoms): 599 s on 16 vCPUs (AMD EPYC)."]}